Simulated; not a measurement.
{"formula": "LuCuO2", "space_group": "P6_3/mmc", "property": "lattice thermal conductivity", "of": {"temperature_K": 300}, "method": {"name": "the phonons' Boltzmann equation with three-phonon, four-phonon and isotope scattering, and wave-like tunnelling between branches, on forces from r²SCAN", "program": "Our DFT code, phono3py 4.13 and FourPhonon 1.3, with our own scripts for the force constants", "known_error": "In our test of r²SCAN near 300 K on 44 crystals that are bonded in three dimensions, it lay typically 13% above single crystals' measured values and 50% above polycrystals', and one in ten was off by a factor of 2."}, "notes": ["The crystal is taken as perfectly ordered, and any mixing of its elements on one kind of site, as in a solid solution, would usually lower the conductivity, and greatly if their masses differ widely.", "The conductivity is a mean over directions, for the perfect lattice as it is at 0 K, whether or not that survives to this temperature.", "The force constants were fitted to the forces in 78 randomly displaced supercells, with Born charges found by perturbation theory in our DFT code with r²SCAN.", "The strongest bonds set the cubic forces' share, which says little of a loosely held atom.", "The carriers' medians are weighted by the heat that each mode carries, and that of the free path needn't be the product of the other two. These medians follow whichever modes still carry the heat, so more scattering can raise them.", "Branches are counted from the lowest at each wavevector.", "The phonons' mesh has 1,445 wavevectors, and a listed mode's share of the heat is that of all its equivalent wavevectors together. The modes nearest Γ also stand for the longer waves that the mesh misses, so their shares, and those of the lowest frequencies, depend on the mesh.", "Tunnelling between branches is in the conductivity, and is left out of the shares of the heat and of the medians.", "The grains' walls are taken to scatter every phonon.", "Wavevectors q are in the reciprocal axes of the conventional cell.", "The remaining notes are on the crystal's structure and ground state.", "r²SCAN binds monovalent Cu in oxides too weakly against divalent Cu and the metal, by about 0.1 eV for each Cu atom in our test against measurement. So it makes Cu₂O unstable against CuO and Cu, though the real one is stable.", "r²SCAN puts Cu's and Ag's filled d levels too high, so such a compound's gap is typically 0.8 to 1.5 eV too narrow, and can close."], "caution": "Some of these results are doubtful; see the notes after them.", "structure": {"cell": {"a": 3.427, "c": 11.379}, "sites": [["Lu", "2a", 0, 0, 0], ["Cu", "2c", "1/3", "2/3", 0.25], ["O", "4f", "1/3", "2/3", 0.0905]], "relaxed_in": "r²SCAN", "starting_structure": "a calculated one from the Alexandria database"}, "values": {"conductivity_W_per_m_K": 21, "conductivity_by_axis_W_per_m_K": {"a": 20, "b": 20, "c": 23}, "isotopically_pure_conductivity_W_per_m_K": 21, "conductivity_in_100_nm_grains_W_per_m_K": 8.9, "frequency_below_which_heat_is_carried_in_100_nm_grains_cm-1": {"50%": 69, "90%": 169}, "percent_of_heat_by_the_lowest_three_branches_in_100_nm_grains": 45, "lattice_thermal_diffusivity_mm2_per_s": 9.1, "isochoric_heat_capacity_MJ_per_m3_K": 2.33, "heat_carriers": {"median_free_path_nm": 180, "median_speed_km_per_s": 2.8, "median_lifetime_ps": 53, "percent_of_heat_capacity_that_carries_half_the_heat": 0.87}, "frequency_below_which_heat_is_carried_cm-1": {"50%": 46, "90%": 119}, "percent_of_heat_by_frequency_cm-1": {"0 to 20": 7, "20 to 40": 32, "40 to 60": 24, "60 to 80": 17, "80 to 100": 7, "100 to 120": 2, "120 to 140": 3, "140 to 160": 2, "over 160": 5}, "percent_of_heat_by_branch": {"1": 21, "2": 19, "3": 14, "4": 13, "5": 19, "6": 1, "7 to 24": 12}, "modes_that_carry_the_most_heat": [{"branch": 5, "at": "q = (1/17, 0, 1/5)", "equivalent_wavevectors": 12, "frequency_cm-1": 44, "speed_km_per_s": 5.0, "lifetime_ps": 110, "percent_of_heat": 6.2}, {"branch": 2, "at": "q = (1/17, 0, 1/5)", "equivalent_wavevectors": 12, "frequency_cm-1": 27, "speed_km_per_s": 3.0, "lifetime_ps": 210, "percent_of_heat": 4.3}, {"branch": 3, "at": "q = (1/17, 0, 0)", "equivalent_wavevectors": 6, "frequency_cm-1": 33, "speed_km_per_s": 4.8, "lifetime_ps": 120, "percent_of_heat": 3.8}, {"branch": 5, "at": "q = (0, 0, 1/5)", "equivalent_wavevectors": 2, "frequency_cm-1": 38, "speed_km_per_s": 6.3, "lifetime_ps": 200, "percent_of_heat": 3.2}, {"branch": 1, "at": "q = (1/17, 0, 1/5)", "equivalent_wavevectors": 12, "frequency_cm-1": 21, "speed_km_per_s": 2.7, "lifetime_ps": 200, "percent_of_heat": 3.2}, {"branch": 2, "at": "q = (1/17, 0, 0)", "equivalent_wavevectors": 6, "frequency_cm-1": 19, "speed_km_per_s": 2.8, "lifetime_ps": 300, "percent_of_heat": 3.1}, {"branch": 1, "at": "q = (1/17, 1/17, 1/5)", "equivalent_wavevectors": 12, "frequency_cm-1": 34, "speed_km_per_s": 3.7, "lifetime_ps": 120, "percent_of_heat": 3.0}, {"branch": 5, "at": "q = (1/17, 0, 2/5)", "equivalent_wavevectors": 12, "frequency_cm-1": 75, "speed_km_per_s": 5.5, "lifetime_ps": 42, "percent_of_heat": 2.2}], "heat_capacity_weighted_anharmonic_linewidth_percent_of_frequency": 1.5, "cubic_forces_at_classical_thermal_displacements_percent_of_harmonic": 19, "four_phonon_percent_of_heat_carrying_phonons_scattering": 11, "tunnelling_percent_of_conductivity": 1}, "ground_state": {"method": "r²SCAN", "program": "our DFT code", "energy_above_hull_meV_per_atom": 31, "magnetic_order": "none"}, "notes_on_the_results": {"notes": ["The conductivity would be 14% higher without four-phonon scattering, and 1% lower in the relaxation-time approximation.", "Our own correction for the longest sound waves, which phono3py's mesh samples poorly, gives 11% of the conductivity.", "By the fitted force constants, the lowest optical mode at Γ is 30 cm⁻¹, moving the atoms mostly perpendicular to c, with 86% of its kinetic energy on Lu and 14% on O; and the lowest mode of the waves that double the cell, at A, is 20 cm⁻¹, moving the atoms mostly perpendicular to c, with 73% of its kinetic energy on Lu, 14% on Cu and 13% on O. Under 40 cm⁻¹ the fit can be off by tens of cm⁻¹, and can hide a weak instability.", "A separate calculation of its harmonic spectrum, by frozen waves, found no imaginary mode at its own wavevectors.", "The remaining notes are on the crystal's structure and ground state.", "An estimate puts this formula's other structure higher. It rests on a stored DFT result in VASP's r²SCAN, shifted by a fit to the scale of our DFT code's r²SCAN. Only the shift depends on a structure that a learned potential relaxed."]}, "run_times": {"this_property": ["Drawing of randomly displaced supercells: 1 s on 4 vCPUs (AMD EPYC).", "Our DFT code, r²SCAN single point, 82 runs: from 8 s (24 atoms, 4 k-points) to 40 s (40 atoms, 12 k-points) on 4 vCPUs (AMD EPYC), summing to 25 min.", "Our DFT code, r²SCAN DFPT permittivity and Born charges with their ground state (8 atoms, 192 k-points, further k-points of its own for the field's response): 21 s on 4 vCPUs (AMD EPYC).", "phono3py and FourPhonon, phonon Boltzmann transport with three-phonon scattering and randomly sampled four-phonon processes, after a fit of force constants to given forces (8 atoms, 1,445 three-phonon q-points): 3.1 min on 16 vCPUs (AMD EPYC).", "Together these used 2.5 vCPU-hours."]}}